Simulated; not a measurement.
{"formula": "Ba2BiNbO6", "space_group": "C2/m", "property": "refractive index and optical absorption", "method": {"name": "r²SCAN with spin–orbit coupling, by independent particles, with the shift that would give HSE06's gap without the coupling, and without excitons, local fields or phonons", "program": "dft", "known_error": "In our tests it missed 15 measured gaps of compounds of Tl, Pb or Bi by 0.4 eV on average, mostly too low, and eight refractive indices were 4% too high."}, "notes": ["Each transition is smeared by 0.1 eV, which limits how well an onset is placed.", "The onsets share the error of HSE06's gap. In our tests on 25 oxides of early transition metals to which it gave 2 to 4 eV, HSE06 missed the measured gap, mostly an edge of absorption, by 0.4 eV on average, and was usually too wide.", "The remaining notes are on the crystal's structure and ground state.", "With spin–orbit coupling a gap in r²SCAN is usually too narrow, so it needn't be nearer the real one than the gap without."], "values": {"refractive_index_at_long_wavelengths": 2.3, "electronic_permittivity": 5.3, "refractive_index_at_589_nm": 2.43, "refractive_index_at_589_nm_by_polarisation": {"along b": 2.42, "at 9° from a": 2.43, "nearly perpendicular to the ab plane": 2.43}, "birefringence_at_long_wavelengths": 0.018, "birefringence_at_589_nm": 0.012, "abbe_number": 11, "onset_of_direct_absorption_at_1_per_μm_eV": 2.84, "onset_above_band_gap_eV": 0.12, "onset_of_direct_absorption_at_10_per_μm_eV": 3.37, "direct_absorption_at_589_nm_per_μm": 0, "efficiency_of_an_ideal_solar_cell_0.5_μm_thick_by_direct_absorption_percent": 6.5}, "structure": {"cell": {"a": 10.46, "b": 6.045, "c": 6.111, "beta": 125.28}, "sites": [["Ba", "4i", 0.2489, 0, 0.744], ["Bi", "2a", 0, 0, 0], ["Nb", "2d", 0, 0.5, 0.5], ["O", "4i", 0.271, 0, 0.2064], ["O", "8j", 0.0351, 0.2675, 0.3075]], "relaxed_in": "r²SCAN", "starting_structure": "a calculated one from the Open Quantum Materials Database"}, "ground_state": {"method": "r²SCAN", "program": "dft", "energy_above_hull_meV_per_atom": 22, "magnetic_order": "none"}, "notes_on_the_results": {"notes": ["Every transition is moved up by 0.72 eV, which without the coupling would make the least direct gap 3.14 eV, as in HSE06. The coupling narrows r²SCAN's least direct gap by 0.37 eV, to 2.06 eV, which the shift makes 2.77 eV. It narrows r²SCAN's band gap by 0.37 eV, and the same change turns the 3.09 eV in HSE06 into 2.72 eV.", "The polarisations' onsets lie close together: their spread, from where one reaches 1 per μm to where all do, is 0.07 eV.", "Up to 10 eV, the mean ε₂, smoothed by 0.1 eV, has a peak of 8.4 at 6.1 eV.", "Sunlight (AM1.5G) offers 3.8 mA/cm² above the band gap of 2.72 eV, of which a film 500 nm thick on a mirror, with no reflection at its front, absorbs 2.9 by direct transitions. With only the radiative loss of a perfect absorber with that gap, a film's efficiency would be 6.5%.", "Without the coupling, by the same functional and shift, absorption would reach 1 per μm at 3.23 eV, which is 0.14 eV above its band gap of 3.09 eV; the spread between polarisations would be 0.17 eV; the index at 589 nm would be 2.35; the Abbe number would be 16.9; a film's efficiency would be 2.6%.", "The remaining notes are on the crystal's structure and ground state.", "The crystal's relaxation began in space group P-1 with 10 atoms in the primitive cell, and ended within 0.03 Å of the higher symmetry of space group C2/m.", "Without spin–orbit coupling, a wide gap in r²SCAN of an oxide of Bi is typically within about 10% of the measured edge of absorption."]}, "run_times": {"this_property": ["r²SCAN single point (10 atoms, 4×4×4 k-mesh): 10 s on 4 vCPUs (AMD EPYC).", "r²SCAN single point (10 atoms, 6×6×6 k-mesh): 9 s on 16 vCPUs (AMD EPYC).", "HSE06 single point with band energies (10 atoms, 4×4×4 k-mesh, bands at 1 k-point): 15 s on 16 vCPUs (AMD EPYC).", "r²SCAN+SOC single point with band energies (10 atoms, 4×4×4 k-mesh, with a search for the band edges over many further k-points): 12 s on 16 vCPUs (AMD EPYC).", "r²SCAN+SOC single point with independent-particle optics (10 atoms, 6×6×6 k-mesh, 12×12×12 k-mesh for the optics, 182 bands): 7.6 min on 16 vCPUs (AMD EPYC).", "r²SCAN single point with independent-particle optics (10 atoms, 6×6×6 k-mesh, 12×12×12 k-mesh for the optics, 91 bands): 63 s on 16 vCPUs (AMD EPYC).", "r²SCAN single point with independent-particle optics (10 atoms, 5×5×5 k-mesh, 91 bands, k·p interpolation between the k-points): 67 s on 4 vCPUs (AMD EPYC).", "Together these used 2.6 vCPU-hours."]}}